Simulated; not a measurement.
{"formula": "Sr3Hf2VO9", "space_group": "C2/m", "property": "refractive index and optical absorption", "method": {"name": "r²SCAN+U by independent particles, moved to HSE06's gap, without excitons, local fields, phonons or spin–orbit coupling", "program": "dft", "known_error": "We have no test on magnets, and in our tests on 54 other crystals with direct gaps over 1.2 eV, it missed the refractive index measured below the gap by 3% on average."}, "notes": ["The onsets share the error of HSE06's gap. In our tests on seven magnetic oxides of Ti or V, HSE06's gap was 0.9 to 2.2 eV wider than the measured one.", "The remaining notes are on the crystal's structure and ground state.", "r²SCAN+U can choose the wrong magnetic order, or give one to a crystal that really has none.", "A U can give moments to a compound with one d electron that really has none, as it does the metal SrVO₃, and VO₂, whose ions really pair.", "With a U, an order of the d orbitals can distort a crystal far more than it really does."], "caution": "Some of these results are doubtful; see the notes after them.", "structure": {"cell": {"a": 9.811, "b": 5.729, "c": 6.98, "beta": 91.06}, "sites": [["Sr", "2a", 0, 0, 0], ["Sr", "4i", 0.3338, 0, 0.3355], ["Hf", "4i", 0.3313, 0, 0.8251], ["V", "2c", 0, 0, 0.5], ["O", "2b", 0, 0.5, 0], ["O", "4e", 0.25, 0.25, 0], ["O", "4i", 0.143, 0, 0.6767], ["O", "8j", 0.0948, 0.2451, 0.3509]], "relaxed_in": "r²SCAN+U (U = 1 eV on V)", "starting_structure": "a calculated one from the Alexandria database"}, "values": {"refractive_index_at_long_wavelengths": 2.03, "electronic_permittivity": 4.11, "refractive_index_at_589_nm": 2.07, "refractive_index_at_589_nm_by_polarisation": {"at 45° from c": 2.04, "at 17° from b": 2.04, "at 43° from a": 2.13}, "birefringence_at_long_wavelengths": 0.073, "birefringence_at_589_nm": 0.088, "abbe_number": null, "onset_of_direct_absorption_at_1_per_μm_eV": 4.27, "onset_above_band_gap_eV": 1.57, "onset_of_direct_absorption_at_10_per_μm_eV": 4.64, "direct_absorption_at_589_nm_per_μm": 0, "efficiency_of_an_ideal_solar_cell_0.5_μm_thick_by_direct_absorption_percent": 0.5}, "ground_state": {"method": "r²SCAN+U", "program": "dft", "energy_above_hull_meV_per_atom": 34, "magnetic_order": "antiferromagnetic"}, "notes_on_the_results": {"notes": ["Every transition is moved up by 1.56 eV, which makes the least direct gap 2.71 eV, as in HSE06. That is also its band gap.", "The transition across r²SCAN+U's least direct gap is forbidden or nearly so: its Kane energy 2|p|²/m is under 0.01 eV. No transition at that point up to 3.0 eV higher has a mean Kane energy of 1 eV.", "Direct absorption that is under 1 per μm, but can still matter in a thick piece, begins at the least direct gap of 2.71 eV.", "Some polarisation reaches 1 per μm at 4.21 eV, and at 4.48 eV all of them do, a spread of 0.27 eV. The first polarisation lies at 42° from a and the last at 44° from b, 86° apart.", "Up to 10 eV, the mean ε₂, smoothed, has peaks of 2.3 at 5.2 eV and 6.9 at 8.9 eV.", "The mean index rises by 0.0354 from 656 to 486 nm, for an Abbe number of 30.3, which doesn't count, since the crystal absorbs at or near those wavelengths.", "Sunlight (AM1.5G) offers 3.9 mA/cm² above the band gap of 2.71 eV, of which a film 500 nm thick on a mirror, with no reflection at its front, absorbs 0.2. With only the radiative loss of a perfect absorber with that gap, a film's efficiency would be 0.5%. That is as uncertain as the absorption near the edge.", "The shift exceeds the gap that it corrects, so the strength of the absorption near the edge is uncertain. Where that absorption is strong, the index is uncertain too, even at long wavelengths. In a magnet one shift for all transitions is crude, and those within an ion's own shell, which colour many such crystals, are missing.", "The remaining notes are on the crystal's structure and ground state.", "The crystal's relaxation began in space group P-3m1 with 15 atoms in the primitive cell, and didn't keep that symmetry."]}, "run_times": {"this_property": ["HSE06 single point with band energies (30 atoms, 24 k-points, bands at 4 k-points, spin-polarised): 3.1 min on 16 vCPUs (AMD EPYC).", "r²SCAN+U single point with independent-particle optics, 2 runs (30 atoms, 112 k-points, spin-polarised): 91 s (1 k-point for the optics, 98 empty bands) and 79 min (146 empty bands) on 16 vCPUs (AMD EPYC).", "Together these used 22 vCPU-hours."]}}